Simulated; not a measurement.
{"formula": "CdP2", "space_group": "Pna2_1", "property": "dielectric response", "method": {"name": "r²SCAN perturbation theory, at 0 K", "program": "dft", "known_error": "In our tests against measurements, in r²SCAN, electronic permittivities of main-group and closed-shell compounds were typically 4% too high (65 crystals), and static ones under 20 were 4% off (85, mostly measured at room temperature)."}, "notes": ["The indices and the reflectance, at normal incidence, hold well below the gap and above the vibrations, and the polarisability is by Clausius and Mossotti's relation. A single permittivity is a mean over directions, and the single index and the reflectance follow from the mean electronic permittivity. The principal indices are listed lowest first, and the birefringence is their spread.", "Tensors have x along a and y in the plane of a and b, and a Born tensor is that of the atom at its site's listed position, with a row for each direction of the field. An element's sites are numbered in the structure's order.", "The listed frequencies are harmonic, at Γ and transverse, with each degenerate set given once. Stability away from Γ wasn't calculated.", "The static permittivity is for a cell that keeps its shape, so it leaves out any part from a piezoelectric strain.", "The remaining notes are on the crystal's structure and ground state.", "The gap in r²SCAN is typically 20 to 30% too narrow, by our tests."], "values": {"static_permittivity": 10.6, "electronic_permittivity": 8.77, "ionic_permittivity": 1.86, "refractive_index": 2.96, "principal_refractive_indices": [2.898, 2.962, 3.023], "birefringence": 0.125, "reflectance_below_the_gap": 0.245, "electronic_polarisability_Å3_per_formula_unit": 12.1, "static_permittivity_tensor": [[10.4, 0, 0], [0, 11.1, 0], [0, 0, 10.4]], "electronic_permittivity_tensor": [[8.4, 0, 0], [0, 8.77, 0], [0, 0, 9.14]], "born_charges_e": [{"site": "Cd", "mean": 1.83, "tensor": [[1.99, -0.11, -0.37], [-0.17, 2.03, -0.12], [-0.15, 0.1, 1.47]]}, {"site": "P1", "mean": -1.02, "tensor": [[-0.91, -0.41, 0.44], [0.09, -1.31, -0.33], [0.47, 0.05, -0.83]]}, {"site": "P2", "mean": -0.82, "tensor": [[-1.08, 0.16, 0.09], [-0.26, -0.72, -0.62], [-0.26, -0.58, -0.64]]}], "infrared_active_frequencies_cm-1": [59, 74, 77, 82, 82, 89, 127, 176, 182, 198, 198, 242, 294, 302, 302, 312, 326, 326, 410, 443, 445, 452, 461, 464], "permittivity_that_each_adds": [0.08, 0.0, 0.05, 0.03, 0.04, 0.0, 0.19, 0.42, 0.03, 0.48, 0.18, 0.21, 0.0, 0.0, 0.05, 0.0, 0.05, 0.01, 0.0, 0.0, 0.0, 0.0, 0.01, 0.01], "other_optical_frequencies_cm-1": [57, 77, 104, 133, 244, 293, 311, 411, 453], "highest_polar_longitudinal_frequency_cm-1": 465}, "measured": ["Measured on CdP2 (tetragonal): electronic permittivity 8.1 (single crystal, in the basal plane, 300 K, infrared reflectivity oscillator fit).", "Measured on CdP2 (P43212): highest zone-centre phonon 465.7 cm⁻¹ (single crystal, infrared reflectance).", "Measured on CdP2 (P43212): refractive index 3.281 (single crystal, at 632.8 nm, along c, 293 K).", "Measured on CdP2 (P43212): refractive index 3.422 (single crystal, at 632.8 nm, in the basal plane, 293 K)."], "structure": {"cell": {"a": 9.932, "b": 5.434, "c": 5.202}, "sites": [["Cd", "4a", 0.1521, 0.101, 0], ["P", "4a", 0.0065, 0.7259, 0.1488], ["P", "4a", 0.1201, 0.441, 0.3456]], "relaxed_in": "r²SCAN", "starting_structure": "a measured one from the Crystallography Open Database"}, "ground_state": {"method": "r²SCAN", "program": "dft", "energy_above_hull_meV_per_atom": 0, "magnetic_order": "none"}, "notes_on_the_results": {"notes": ["Of the 1.86 that the ions add to the mean permittivity, 0.48 comes from the vibration at 198 cm⁻¹ (kinetic energy 59% P and 41% Cd), 0.42 from that at 176 cm⁻¹ (75% P and 25% Cd) and 0.21 from that at 242 cm⁻¹ (88% P and 12% Cd). The lowest vibration that adds 0.1 or more is at 127 cm⁻¹ (75% P and 25% Cd), and adds 0.19. The polar vibrations' mean frequency, weighted by what each adds and taken over inverse squares, is 163 cm⁻¹. That leaves out those under 77 cm⁻¹, which together add only 0.08.", "The lowest optical vibration's kinetic energy is 76% Cd and 24% P, and the highest one's 100% P."]}, "run_times": {"this_property": ["r²SCAN DFPT Γ-point phonons, permittivity and Born charges with their ground state (12 atoms, 75 k-points, 144-point k-mesh for the field's response in a reduced basis): 3.1 min on 16 vCPUs (AMD EPYC)."]}}